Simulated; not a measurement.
{"material": "amorphous SiO₂/largely crystalline HfO₂ with an oxide layer of 75% Mo and 25% Sc", "family": "dipole layers between amorphous silica and largely crystalline hafnia", "design": {"dopant": "Sc", "codopant": "Mo", "share": 75}, "added_cations_1e14_per_cm2": {"Mo": 5.44, "Sc": 1.81}, "method": "Learned potentials made this structure. NEP89 quenched the two films, and PET-MAD relaxed them, and then, with every mass set to 25 u, melted the middle of the stack at 5000 K, held it at 3200 K for 4.5 ps, cooled it to 1400 K in 9 ps and then to 100 K, and relaxed it. r²SCAN at 500 eV (PAW, Γ point, dipole correction) then relaxed it for up to 12 steps, towards 0.12 eV/Å. Atoms tagged 0 stayed where the potentials put them, and those tagged 2 moved as one body. The undoped stacks' and crystalline oxides' values were calculated beforehand in the DFT code, with the same PAW files. A threshold shift is the vacuum step of a blank, which is the same stack with a layer of HfO₂, less this stack's.", "check_against_measurements": "This method missed its check: for six elements, differences between mean shifts were 0.32 V off, where 0.25 was allowed and predicting no change gives 0.44. That supports a large change's direction, and not its size. The other quantities are unchecked. No measured shift was compared for Mo. Measured with Sc alone, in other stacks: −0.05 V for a whole film of its oxide, with fixed charge taken out (Adachi et al., ECS Transactions 11(4), 157, 2007).", "limits": "There is no silicon channel, gate metal or fixed charge, and the layer was put at the interface by hand. The potentials have no explicit long-range electrostatics. PET-MAD's energies favour large dipoles more than r²SCAN's do, so it probably exaggerates differences between layers. The slab's free faces can set its gap. The melt's height is fixed by an assumed volume for each oxide, which the added thickness mostly repeats.", "note": "This is one small glass. Its step scatters from glass to glass by 0.6 to 1.2 V, depending on the layer, so only the mean of many is a prediction. A state's shares are as the DFT code divides it among the atoms, and another division would give other shares.", "zero_of_the_shifts": "The blank only adds HfO₂ to HfO₂, which should shift nothing, yet its vacuum step lies 0.26 ± 0.05 V from that of the stack with no layer, for an unknown cause. So the zero of these shifts is unsure by about that much, and those from the blank were mostly more negative than the measured ones. This layer's mean shift is negative from the blank and positive from the stack with no layer, so the calculation doesn't show which way it moves a threshold.", "threshold_shift_of_all_cells_V": {"mean": -0.142, "standard_error": 0.07, "cells": 127, "mean_from_the_stack_with_no_layer": 0.121}, "r2SCAN": {"vacuum_step_hafnia_less_silica_eV": -0.298, "slab_gap_eV": 1.094, "highest_filled_state_shares": {"O": 0.93, "Si": 0.0, "Hf": 0.04, "Sc": 0.0, "Mo": 0.03}, "lowest_empty_state_shares": {"O": 0.38, "Si": 0.02, "Hf": 0.0, "Sc": 0.0, "Mo": 0.6}, "threshold_shift_V": -0.792, "largest_force_left_eV_per_angstrom": 0.091, "dopants": {"Mo": {"effective_coordination_number": 3.97, "oxygen_bond_angstrom": 1.785, "share_of_its_oxygens_on_Si": 0.21, "share_of_its_oxygens_on_Hf": 0.33}, "Sc": {"effective_coordination_number": 5.02, "oxygen_bond_angstrom": 2.079, "share_of_its_oxygens_on_Si": 0.09, "share_of_its_oxygens_on_Hf": 0.64}}, "Si_O_Si_bridges": 45, "oxygens_on_one_Si": 6, "O_O_bonds": 0}, "structure_from_the_learned_potentials": {"cell_angstrom": [10.5, 10.5, 31.0], "elements": "O O O Si O O Si Si O O O O O O Si O O Si Si O O O Si O O Si Si Si Si O O O Si Si O O O O O O O O O Si O Si O O O O O O Si Si Si O Si O Si O Si O O Si O Si Si O O O O O O O Hf Hf O O O Hf O O O Hf O Hf Hf O O O O Hf O Hf O O Hf O Hf O Hf O O Hf O Hf O O O O O O Hf O O O O Hf Hf Hf O O O O O Hf O Hf O O O Hf Hf Hf O O Hf O Hf O O O O O O O Sc O O O O O O O Mo O O O Mo Mo O O O Mo O Mo O O Mo O Sc O O", "tags": "01010100010011000111100111110000001010000111001100110011100000001111001121211112211112222111111121111222212212222111221122211112121121122122112111111111111111111111111111111", "positions_angstrom": [[1.491, 1.993, 9.101], [2.196, 4.308, 10.605], [9.067, 2.102, 5.595], [4.896, 9.185, 11.757], [9.126, 8.83, 7.753], [2.766, 6.295, 12.571], [10.117, 4.784, 8.477], [3.852, 3.66, 6.764], [1.049, 8.034, 7.819], [5.107, 8.189, 10.511], [8.272, 7.332, 5.752], [5.706, 0.946, 8.322], [7.413, 2.188, 9.963], [0.261, 10.151, 9.291], [5.2, 6.271, 7.379], [8.322, 10.027, 5.557], [3.523, 3.583, 8.324], [0.693, 0.963, 10.09], [3.334, 1.06, 14.811], [0.304, 4.216, 12.531], [8.863, 8.966, 12.032], [2.605, 4.09, 5.852], [10.39, 8.672, 8.755], [1.744, 0.524, 11.252], [9.29, 6.315, 12.048], [8.442, 2.165, 11.213], [7.633, 9.978, 11.735], [9.559, 4.781, 11.607], [1.323, 4.971, 6.226], [8.034, 4.657, 5.949], [4.728, 7.453, 6.373], [4.507, 6.543, 8.826], [7.152, 0.854, 9.073], [3.943, 8.838, 6.669], [2.561, 7.731, 10.368], [4.949, 4.838, 6.674], [10.032, 4.751, 10.065], [9.481, 3.463, 7.773], [6.614, 1.457, 5.876], [8.233, 0.871, 7.854], [0.058, 4.29, 5.487], [7.364, 10.101, 10.106], [3.386, 0.99, 13.193], [3.912, 7.877, 9.464], [1.112, 4.947, 7.854], [1.286, 8.006, 6.207], [9.943, 1.767, 10.719], [3.585, 2.311, 10.708], [4.82, 10.1, 6.242], [6.773, 6.34, 7.64], [8.419, 3.668, 11.842], [10.064, 7.736, 10.02], [9.26, 3.594, 6.156], [5.319, 1.043, 6.732], [2.688, 3.041, 9.582], [3.592, 8.676, 12.628], [3.264, 1.001, 11.607], [9.29, 6.03, 7.837], [9.034, 8.709, 6.128], [0.013, 8.662, 5.479], [8.076, 6.075, 6.756], [2.578, 8.879, 5.818], [1.52, 6.485, 5.729], [8.101, 0.973, 6.231], [6.315, 9.381, 12.488], [2.397, 7.794, 11.981], [9.872, 7.789, 11.619], [0.838, 8.047, 12.311], [3.565, 8.89, 8.248], [4.25, 2.17, 6.336], [4.426, 0.045, 11.05], [7.978, 0.99, 12.225], [6.939, 5.406, 24.815], [0.174, 7.256, 21.632], [4.227, 5.643, 24.915], [1.583, 7.056, 20.072], [10.463, 8.354, 19.195], [3.615, 1.484, 17.341], [2.778, 5.413, 19.423], [4.344, 1.74, 24.954], [8.251, 0.291, 24.957], [8.216, 7.313, 20.659], [5.302, 5.167, 19.373], [9.221, 5.519, 21.128], [1.013, 3.71, 17.409], [7.008, 7.333, 24.128], [1.445, 3.599, 23.346], [5.305, 7.356, 25.348], [0.025, 3.523, 24.934], [8.549, 10.266, 20.208], [0.227, 5.577, 19.63], [1.236, 3.704, 19.683], [9.555, 9.261, 16.631], [6.527, 6.966, 19.465], [8.364, 1.314, 22.579], [9.644, 1.501, 16.669], [9.601, 9.113, 24.75], [2.628, 0.959, 21.601], [4.036, 5.3, 21.14], [6.206, 8.941, 19.863], [9.414, 8.803, 21.222], [8.067, 8.091, 25.521], [8.354, 6.216, 22.984], [9.217, 5.142, 24.509], [5.734, 1.989, 23.521], [1.959, 0.116, 19.778], [2.758, 2.149, 23.873], [4.937, 5.43, 23.1], [1.229, 8.485, 15.42], [2.373, 5.055, 24.352], [3.022, 0.032, 25.114], [8.526, 9.046, 23.04], [6.429, 3.911, 23.366], [9.525, 4.044, 15.322], [2.524, 6.487, 21.861], [7.711, 0.411, 14.862], [10.3, 6.802, 24.994], [4.216, 8.97, 24.584], [6.786, 3.707, 19.937], [4.572, 9.139, 21.111], [4.674, 3.69, 25.429], [5.535, 0.05, 25.075], [8.062, 3.33, 24.413], [7.918, 5.218, 19.421], [2.39, 3.83, 21.497], [9.568, 1.496, 20.871], [5.197, 3.521, 21.386], [9.428, 1.835, 24.291], [7.611, 4.155, 21.765], [0.249, 0.385, 24.902], [2.753, 2.354, 19.379], [4.136, 1.876, 20.722], [6.871, 0.15, 23.449], [3.89, 6.124, 17.732], [1.932, 1.646, 15.328], [2.92, 7.383, 24.81], [1.73, 0.253, 23.381], [0.409, 10.28, 21.28], [1.337, 6.86, 23.603], [5.842, 8.804, 23.181], [0.35, 1.888, 22.788], [0.056, 5.093, 22.915], [0.879, 8.829, 23.717], [7.149, 0.044, 17.566], [3.554, 7.245, 15.947], [8.003, 7.541, 17.929], [1.104, 1.482, 17.104], [2.61, 8.778, 20.356], [2.304, 7.467, 18.006], [5.51, 2.33, 18.877], [5.365, 7.276, 17.871], [4.09, 0.11, 19.661], [6.796, 2.584, 16.568], [5.721, 0.461, 21.5], [2.095, 4.623, 12.43], [1.531, 4.999, 14.731], [3.179, 3.584, 13.134], [1.826, 10.087, 17.697], [9.649, 7.898, 17.616], [4.878, 2.561, 17.003], [3.382, 9.388, 22.838], [4.99, 7.099, 20.948], [4.213, 4.209, 16.914], [7.921, 1.105, 16.38], [7.938, 2.105, 19.765], [0.376, 4.76, 16.018], [10.327, 6.409, 16.663], [10.085, 3.5, 20.807], [2.572, 8.701, 16.392], [4.676, 1.959, 15.189], [6.736, 0.329, 19.556], [3.515, 10.037, 15.456], [0.452, 1.576, 19.255]]}, "structure_after_r2SCAN": {"cell_angstrom": [10.5, 10.5, 31.0], "elements": "O O O Si O O Si Si O O O O O O Si O O Si Si O O O Si O O Si Si Si Si O O O Si Si O O O O O O O O O Si O Si O O O O O O Si Si Si O Si O Si O Si O O Si O Si Si O O O O O O O Hf Hf O O O Hf O O O Hf O Hf Hf O O O O Hf O Hf O O Hf O Hf O Hf O O Hf O Hf O O O O O O Hf O O O O Hf Hf Hf O O O O O Hf O Hf O O O Hf Hf Hf O O Hf O Hf O O O O O O O Sc O O O O O O O Mo O O O Mo Mo O O O Mo O Mo O O Mo O Sc O O", "tags": "01010100010011000111100111110000001010000111001100110011100000001111001121211112211112222111111121111222212212222111221122211112121121122122112111111111111111111111111111111", "positions_angstrom": [[1.491, 1.993, 9.101], [2.173, 4.277, 10.61], [9.067, 2.102, 5.595], [4.849, 9.186, 11.735], [9.126, 8.83, 7.753], [2.863, 6.283, 12.412], [10.117, 4.784, 8.477], [3.852, 3.66, 6.764], [1.049, 8.034, 7.819], [5.091, 8.118, 10.552], [8.272, 7.332, 5.752], [5.706, 0.946, 8.322], [7.406, 2.193, 9.947], [0.299, 10.129, 9.342], [5.2, 6.271, 7.379], [8.322, 10.027, 5.557], [3.523, 3.583, 8.324], [0.708, 0.976, 10.114], [3.613, 1.22, 14.687], [0.315, 4.164, 12.491], [8.815, 8.925, 12.014], [2.605, 4.09, 5.852], [10.39, 8.672, 8.755], [1.758, 0.64, 11.315], [9.291, 6.287, 12.047], [8.438, 2.164, 11.198], [7.61, 9.969, 11.716], [9.568, 4.753, 11.611], [1.323, 4.971, 6.226], [8.034, 4.657, 5.949], [4.728, 7.453, 6.373], [4.507, 6.543, 8.826], [7.152, 0.854, 9.073], [3.943, 8.838, 6.669], [2.53, 7.784, 10.332], [4.949, 4.838, 6.674], [10.018, 4.744, 10.059], [9.481, 3.463, 7.773], [6.614, 1.457, 5.876], [8.233, 0.871, 7.854], [0.058, 4.29, 5.487], [7.353, 10.086, 10.082], [3.732, 1.005, 13.078], [3.908, 7.876, 9.469], [1.112, 4.947, 7.854], [1.286, 8.006, 6.207], [9.932, 1.768, 10.695], [3.666, 2.307, 10.623], [4.82, 10.1, 6.242], [6.773, 6.34, 7.64], [8.408, 3.658, 11.837], [10.041, 7.727, 10.007], [9.26, 3.594, 6.156], [5.319, 1.043, 6.732], [2.683, 3.055, 9.586], [3.541, 8.712, 12.62], [3.336, 1.02, 11.538], [9.29, 6.03, 7.837], [9.034, 8.709, 6.128], [0.013, 8.662, 5.479], [8.076, 6.075, 6.756], [2.578, 8.879, 5.818], [1.52, 6.485, 5.729], [8.101, 0.973, 6.231], [6.259, 9.448, 12.461], [2.387, 7.79, 11.951], [9.85, 7.762, 11.609], [0.822, 7.998, 12.3], [3.565, 8.89, 8.248], [4.25, 2.17, 6.336], [4.334, -0.054, 10.874], [7.97, 0.975, 12.179], [7.212, 5.739, 24.653], [0.452, 7.599, 21.47], [4.5, 5.976, 24.753], [1.873, 7.394, 19.929], [10.734, 8.677, 19.026], [3.511, 2.359, 17.132], [3.059, 5.731, 19.251], [4.616, 2.073, 24.792], [8.524, 0.624, 24.795], [8.516, 7.645, 20.477], [5.578, 5.522, 19.181], [9.498, 5.85, 20.973], [1.218, 4.055, 17.204], [7.281, 7.666, 23.966], [1.718, 3.932, 23.184], [5.578, 7.689, 25.186], [0.298, 3.856, 24.772], [8.85, 10.589, 20.006], [0.517, 5.909, 19.483], [1.516, 4.027, 19.541], [9.869, 9.653, 16.513], [6.812, 7.32, 19.305], [8.642, 1.645, 22.406], [9.863, 1.878, 16.462], [9.874, 9.446, 24.588], [2.96, 1.252, 21.482], [4.305, 5.628, 20.982], [6.516, 9.258, 19.774], [9.692, 9.144, 21.071], [8.34, 8.424, 25.359], [8.627, 6.549, 22.822], [9.49, 5.476, 24.346], [6.007, 2.322, 23.359], [2.256, 0.501, 19.617], [3.03, 2.482, 23.71], [5.21, 5.763, 22.938], [1.532, 8.855, 15.28], [2.646, 5.388, 24.19], [3.295, 0.365, 24.952], [8.799, 9.38, 22.877], [6.702, 4.244, 23.204], [9.631, 4.409, 15.276], [2.812, 6.836, 21.697], [7.96, 0.674, 14.715], [10.573, 7.136, 24.832], [4.489, 9.303, 24.422], [7.053, 4.059, 19.741], [4.824, 9.448, 20.964], [4.947, 4.023, 25.267], [5.808, 0.384, 24.912], [8.335, 3.663, 24.251], [8.198, 5.546, 19.233], [2.625, 4.213, 21.346], [9.827, 1.828, 20.692], [5.464, 3.861, 21.202], [9.701, 2.168, 24.129], [7.864, 4.503, 21.574], [0.522, 0.718, 24.74], [3.022, 2.63, 19.355], [4.471, 2.154, 20.636], [7.144, 0.483, 23.286], [4.214, 6.466, 17.599], [2.142, 1.718, 15.079], [3.193, 7.716, 24.648], [2.003, 0.586, 23.219], [0.686, 10.633, 21.095], [1.61, 7.193, 23.441], [6.114, 9.137, 23.019], [0.626, 2.225, 22.617], [0.319, 5.417, 22.74], [1.152, 9.162, 23.555], [7.418, 0.347, 17.403], [3.799, 7.497, 15.784], [8.287, 7.907, 17.754], [1.329, 1.736, 16.884], [2.88, 9.134, 20.177], [2.589, 7.797, 17.866], [5.696, 2.717, 18.609], [5.611, 7.706, 17.746], [4.413, 0.443, 19.484], [7.025, 2.885, 16.331], [6.004, 0.783, 21.347], [2.108, 4.633, 12.466], [1.645, 5.172, 14.469], [3.194, 3.52, 13.038], [2.143, 10.428, 17.552], [9.935, 8.259, 17.454], [5.072, 2.997, 16.807], [3.646, 9.686, 22.68], [5.252, 7.422, 20.77], [4.732, 4.72, 16.575], [8.144, 1.43, 16.207], [8.146, 2.42, 19.609], [0.545, 5.084, 15.867], [10.622, 6.761, 16.476], [10.34, 3.822, 20.613], [2.875, 8.969, 16.278], [4.898, 2.17, 15.08], [7.018, 0.613, 19.38], [3.914, 10.28, 15.439], [0.725, 1.92, 19.049]]}, "run_times": ["melt and quench of 2 cells with the learned potential PET-MAD, 64 runs (173 atoms): 3,276 to 6,754 s each on 4 vCPUs (AMD EPYC).", "r²SCAN relaxation, 128 runs (173 atoms): 110 to 1,056 s each on 16 vCPUs (AMD EPYC, Intel Xeon).", "HSE06 single point, 4 runs (173 atoms): 512 to 878 s each on 16 vCPUs (AMD EPYC, Intel Xeon)."]}